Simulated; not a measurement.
{"material": "amorphous Si₈₀Al₂₀ oxide", "family": "silicate glasses and oxynitrides", "design": {"base": "Si", "second": "Al", "second_percent": 20, "third": null, "third_percent": 0, "fourth": null, "fourth_percent": 0, "nitrogen": 0}, "nominal_atomic_percent": {"Al": 6.9, "O": 65.52, "Si": 27.59}, "method": "One cell of this glass, which learned potentials quenched from the melt and DFT then relaxed. One cell's values scatter about the glass's. Springs kept the hot anions from pairing. So fast a quench leaves more disorder than a real glass has, and the composition may really crystallise or unmix. VASP then calculated the cells in r²SCAN+rVV10 at one k-point, without spin. A cell counts as relaxed if no force is over 0.15 eV/Å. A learned potential proposes how the ions follow a strain or a field, and directions in which it slides are pinned. That can leave one cell's modulus a fifth too high. The moduli are Voigt's averages, an upper bound. Neighbours are counted within 1.32 times the cation's usual distance to its three nearest anions, and their means are over the cations. The mean bond length averages each kind of bond's median. The formation energy is from the elements' crystals and molecules, whose runs had their own cutoff and k-meshes, with no correction. The electrons' responses are plain r²SCAN's. The spectrum is of independent electrons on a finer mesh, with the empty bands raised by HSE06's shift. Tauc's line is fitted where α is 30,000 to 200,000 per cm, and no gap is given where it ends well below the cells' lowest transitions. The index is at 633 nm, from ε∞ in a finite field, with that spectrum's dispersion.", "check_against_measurements": {"summary": "Against measurements on dense films and bulk glasses of oxides and oxynitrides, this method's mean error, and its root-mean-square error in a change, were: density 1% low and 5% (45 cases); Young's modulus 18% low and 21% (29 cases); index 1% high and 3% (34 cases); dielectric constant κ 3% low and 37% (76 cases); Tauc gap 13% low and 23% (31 cases, and 1 with no value). Over amorphous materials of all sorts, they were 1% high and 2% for 50 bond lengths, and 1% high and 13% for 53 coordination numbers. No formation energy or thermal conductivity was compared.", "properties": {"density": {"bar": "met", "least_change_taken_as_resolved": "12%"}, "Young's modulus": {"bar": "missed, with an error in a change of 21% (23% among films), against a bar of 11% and 64% for predicting no change", "least_change_taken_as_resolved": "26%"}, "refractive index": {"bar": "missed, with an error in a change of 4.1% among films, against a bar of 3.5% and 19% for predicting no change", "least_change_taken_as_resolved": "7%"}, "dielectric constant κ": {"bar": "missed, with an error in a change of 37% (45% among films), against a bar of 15% and 90% for predicting no change", "least_change_taken_as_resolved": "45%"}, "Tauc gap": {"bar": "missed, with an error in a change of 23%, against a bar of 9% and 39% for predicting no change", "least_change_taken_as_resolved": "26%"}, "mean bond length": {"bar": "missed, with an error in a change of 2.7% among films, against a bar of 2% and 22% for predicting no change", "least_change_taken_as_resolved": "4%"}, "mean coordination number": {"bar": "missed, with an error in a change of 13% (15% among films), against a bar of 10% and 69% for predicting no change", "least_change_taken_as_resolved": "17%"}}}, "atoms_in_the_cell": {"Al": 8, "O": 68, "Si": 28}, "density_g_per_cm3": 2.338, "youngs_modulus_gpa": 78.488, "mean_coordination": 4.028, "mean_bond_length_angstrom": 1.651, "formation_energy_ev_per_atom": -3.019, "static_dielectric_constant": 4.405, "refractive_index": 1.493, "tauc_gap_ev": 7.091, "bulk_modulus_gpa": 49.201, "shear_modulus_gpa": 31.799, "electronic_dielectric_constant": 2.205, "hse06_gap_between_levels_at_gamma_ev": 6.454, "failures": [], "structure_from_the_learned_potential": {"cubic_cell_side_angstrom": 11.425, "positions_angstrom": {"Al": [[9.188, 2.959, 2.912], [9.107, 10.846, 6.547], [6.453, 11.141, 5.833], [5.465, 5.149, 2.824], [4.813, 7.561, 3.849], [2.176, 1.672, 3.725], [7.657, 8.219, 5.461], [5.249, 4.157, 10.994]], "O": [[8.877, 2.917, 4.603], [2.265, 10.368, 11.24], [6.127, 6.846, 2.75], [0.442, 8.973, 1.007], [5.295, 2.269, 5.904], [7.807, 0.827, 6.075], [10.902, 6.835, 2.123], [3.674, 4.343, 5.973], [2.964, 0.114, 3.41], [3.523, 2.797, 3.891], [3.126, 0.91, 6.282], [1.582, 5.461, 7.17], [10.114, 1.267, 6.265], [3.741, 3.483, 10.558], [5.268, 11.327, 7.269], [1.784, 5.658, 4.56], [5.864, 7.568, 5.384], [3.519, 6.945, 6.089], [8.474, 7.281, 6.604], [6.555, 2.967, 11.091], [5.511, 5.75, 10.37], [0.236, 3.414, 0.166], [11.231, 11.226, 3.303], [10.074, 5.439, 0.018], [2.638, 1.1, 9.872], [11.406, 0.08, 0.655], [2.2, 3.253, 8.45], [1.011, 1.931, 5.066], [9.754, 1.585, 2.098], [9.239, 10.464, 1.7], [0.222, 8.724, 3.717], [1.152, 2.265, 2.406], [1.3, 10.446, 5.386], [4.979, 8.719, 7.569], [8.529, 3.109, 7.255], [0.861, 0.684, 7.399], [5.332, 11.088, 4.598], [7.646, 8.453, 1.207], [4.491, 0.527, 0.138], [11.402, 9.889, 9.966], [3.94, 9.003, 3.828], [8.896, 9.607, 10.62], [3.929, 6.039, 3.218], [9.449, 10.607, 8.216], [9.562, 3.474, 9.745], [7.535, 7.071, 9.079], [10.12, 10.047, 5.413], [7.815, 3.54, 2.069], [4.313, 10.384, 9.574], [0.022, 3.293, 7.173], [6.174, 1.488, 1.879], [7.55, 9.833, 6.136], [1.964, 7.337, 2.408], [5.102, 10.47, 2.134], [7.154, 4.485, 8.856], [8.475, 6.091, 2.075], [1.693, 4.789, 2.023], [8.104, 8.14, 3.811], [0.346, 4.828, 9.407], [9.94, 8.068, 8.739], [4.481, 2.114, 8.399], [10.508, 4.228, 2.347], [5.728, 4.262, 4.261], [5.473, 6.171, 7.726], [2.786, 10.143, 7.502], [9.449, 5.495, 8.156], [5.386, 4.152, 1.419], [6.959, 10.879, 0.361]], "Si": [[8.879, 7.025, 8.121], [0.66, 10.205, 11.399], [0.225, 1.851, 6.439], [1.962, 11.222, 6.618], [6.603, 2.921, 1.261], [4.241, 10.577, 3.52], [10.755, 4.263, 10.531], [1.007, 4.239, 8.062], [3.401, 11.295, 10.592], [8.685, 4.106, 8.507], [6.403, 5.914, 9.058], [2.625, 5.564, 5.952], [4.31, 10.094, 8.013], [2.283, 5.897, 3.035], [4.551, 3.401, 4.94], [9.953, 5.677, 1.608], [4.954, 7.322, 6.758], [7.665, 7.45, 2.457], [11.4, 10.126, 4.479], [8.199, 9.868, 0.61], [10.412, 0.156, 1.946], [4.484, 1.402, 6.979], [0.63, 3.576, 1.736], [3.251, 2.527, 9.404], [9.913, 9.584, 9.353], [8.759, 2.173, 5.988], [5.704, 0.125, 1.124], [0.518, 8.048, 2.302]]}}, "structure_relaxed_by_dft": {"cubic_cell_side_angstrom": 11.407, "positions_angstrom": {"Al": [[9.181, 2.963, 2.899], [9.098, 10.839, 6.525], [6.439, 11.125, 5.832], [5.463, 5.147, 2.821], [4.803, 7.549, 3.846], [2.175, 1.671, 3.72], [7.652, 8.213, 5.449], [5.222, 4.153, 10.985]], "O": [[8.876, 2.925, 4.59], [2.267, 10.345, 11.24], [6.112, 6.845, 2.74], [0.425, 8.952, 0.992], [5.298, 2.275, 5.907], [7.79, 0.83, 6.049], [10.888, 6.816, 2.112], [3.664, 4.336, 5.964], [2.947, 0.113, 3.408], [3.529, 2.787, 3.884], [3.123, 0.92, 6.296], [1.572, 5.457, 7.157], [10.095, 1.251, 6.244], [3.708, 3.483, 10.561], [5.266, 11.315, 7.271], [1.773, 5.653, 4.544], [5.861, 7.568, 5.37], [3.514, 6.939, 6.07], [8.473, 7.274, 6.586], [6.526, 2.958, 11.068], [5.498, 5.74, 10.353], [0.233, 3.397, 0.162], [11.223, 11.206, 3.298], [10.044, 5.419, 0.011], [2.628, 1.091, 9.857], [11.384, 0.077, 0.647], [2.189, 3.239, 8.426], [1.02, 1.926, 5.063], [9.745, 1.588, 2.093], [9.22, 10.449, 1.709], [0.231, 8.701, 3.708], [1.151, 2.252, 2.404], [1.302, 10.425, 5.383], [4.982, 8.704, 7.563], [8.517, 3.095, 7.242], [0.851, 0.676, 7.397], [5.298, 11.058, 4.618], [7.631, 8.442, 1.189], [4.477, 0.536, 0.159], [11.402, 9.878, 9.933], [3.914, 8.981, 3.824], [8.899, 9.61, 10.602], [3.928, 6.026, 3.22], [9.441, 10.599, 8.194], [9.543, 3.447, 9.726], [7.52, 7.061, 9.058], [10.102, 10.019, 5.4], [7.811, 3.544, 2.051], [4.312, 10.368, 9.574], [0.007, 3.286, 7.16], [6.169, 1.491, 1.893], [7.541, 9.822, 6.128], [1.97, 7.323, 2.382], [5.106, 10.451, 2.15], [7.137, 4.471, 8.836], [8.457, 6.085, 2.069], [1.695, 4.776, 2.012], [8.092, 8.14, 3.796], [0.343, 4.82, 9.393], [9.929, 8.056, 8.728], [4.48, 2.12, 8.406], [10.494, 4.22, 2.34], [5.73, 4.265, 4.259], [5.46, 6.152, 7.704], [2.792, 10.13, 7.498], [9.434, 5.482, 8.149], [5.373, 4.146, 1.421], [6.947, 10.871, 0.361]], "Si": [[8.867, 7.014, 8.107], [0.66, 10.186, 11.374], [0.223, 1.843, 6.43], [1.962, 11.205, 6.614], [6.592, 2.918, 1.256], [4.219, 10.554, 3.523], [10.733, 4.243, 10.51], [0.998, 4.232, 8.045], [3.397, 11.279, 10.59], [8.668, 4.09, 8.493], [6.387, 5.901, 9.039], [2.614, 5.56, 5.938], [4.317, 10.08, 8.012], [2.284, 5.886, 3.022], [4.552, 3.4, 4.936], [9.933, 5.664, 1.601], [4.949, 7.311, 6.741], [7.648, 7.446, 2.444], [11.389, 10.101, 4.471], [8.189, 9.861, 0.605], [10.4, 0.155, 1.945], [4.485, 1.411, 6.984], [0.633, 3.561, 1.729], [3.235, 2.527, 9.397], [9.908, 9.576, 9.331], [8.745, 2.171, 5.969], [5.696, 0.128, 1.136], [0.522, 8.03, 2.288]]}}, "run_times": ["melt and quench on the learned potential PET-MAD-S 1.6 (with VASP's single points, to correct its pressure), 5 runs (96 to 104 atoms): 5,149 to 7,166 s each on 4 vCPUs (AMD EPYC).", "r²SCAN+rVV10 relaxation in VASP, 6 runs (96 to 104 atoms): 225 to 411 s each on 16 vCPUs (AMD EPYC, Intel Xeon).", "r²SCAN response to a field in VASP, 4 runs (96 to 104 atoms): 1,083 to 2,216 s each on 16 vCPUs (AMD EPYC).", "r²SCAN response to a field in VASP (again, by damped steps, as the Born charges had missed their sum rule), 2 runs (96 to 104 atoms): 1,310 to 2,648 s each on 16 vCPUs (AMD EPYC).", "r²SCAN+rVV10 force constants in VASP, 4 runs (96 to 104 atoms): 459 to 755 s each on 16 vCPUs (AMD EPYC).", "r²SCAN+rVV10 elastic constants in VASP, 6 runs (96 to 104 atoms): 609 to 1,223 s each on 16 vCPUs (AMD EPYC, Intel Xeon).", "HSE06 levels in VASP, 4 runs (96 to 104 atoms): 126 to 217 s each on 16 vCPUs (AMD EPYC).", "r²SCAN optical spectrum in VASP, 4 runs (96 to 104 atoms): 370 to 792 s each on 16 vCPUs (AMD EPYC, Intel Xeon).", "melt and quench on the learned potential PET-MAD-S 1.6 (104 atoms): 3,720 s on 4 vCPUs (Intel Xeon)."]}